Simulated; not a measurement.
{"fragment": "CCHCHCHCC", "formula": "C6H3", "face": "Mo(111)", "about": "Part of a network of reactions for the thermal atomic layer deposition of Mo on itself. The slab was cut from the crystal at rev-vdW-DF2's lattice (a = 3.149 Å), and is 9.7 Å thick, with its lowest 50% of atoms held. In rev-vdW-DF2 its surface energy is 8% above that of the lowest face that was tried, (110). In rev-vdW-DF2's tests of this slab with Cl, CO and an adatom, a finer k-mesh than the energies' moved an energy of adsorption by up to 0.03 eV (1.5%), a wider cell (where the site was the same) by 0.010 eV (0.6%), and more held layers by 0.06 eV (3.7%), where the percentages are of those energies' mean size.", "method": "Plane-wave PAW DFT. rev-vdW-DF2 made the structures and vibrations, from starts that learned potentials proposed, and r²SCAN+rVV10, optB88-vdW and RPBE are single points on those structures. optB88-vdW is close kin to rev-vdW-DF2, so their agreement shows little, and RPBE has no dispersion, so it binds large fragments too weakly. A star marks what is adsorbed. Each fragment is alone in its cell on a clean face, where a film that grows is crowded and rough. Energies are electronic, with no zero-point energy unless they say so. The slab is Mo84, with its lowest 42 atoms held, in a cell of 1.20 nm² by 27.5 Å, with a dipole correction. Its k-mesh is 2×2 shifted for structures and 3×3 shifted for energies, which are extrapolated from a Gaussian smearing of 0.2 eV. Each energy had a search for lower electronic states. rev-vdW-DF2's also tested for a magnet, and the other methods have spin only where it found one. Free molecules and solids were relaxed in rev-vdW-DF2 too, in cells and meshes of their own, and each method has one cutoff for them and the slab. Atoms count as bonded within 1.22 times the sum of their covalent radii plus 0.1 Å, and hollows of different stacking aren't told apart. Wavenumbers are with the slab held still, so by the reduced mass the stretch of a bond to one of its atoms is too low, by up to about half where that atom is much the lighter.", "search": "The learned potential PET-MAD relaxed 112 starts, which were made by docking it at random sites. It then tried 96 changes to the lowest. Another learned potential relaxed 144 more starts. DFT relaxed 5 of the proposed structures.", "known_errors": ["Against 9 binding energies of H, O and small molecules on Ru, Rh and Ir, derived from measurements, the mean absolute error was 0.33 eV (29% of the mean size) in rev-vdW-DF2, 0.49 (43%) in r²SCAN+rVV10, 0.33 (29%) in optB88-vdW and 0.29 (25%) in RPBE. In rev-vdW-DF2, all of them were too strong. RPBE's error is mostly that of NH₃ and two alkanes, which it binds too weakly or not at all. In rev-vdW-DF2, 7 differences between them of over 0.2 eV (0.61 on average) were 25% off, and 100% had the right sign. So rev-vdW-DF2 missed our pass mark (0.2 eV and 25%, with differences under 50% off and 85% right in sign). Trends between faces are barely tested. No measured case had a halogen, a precursor or a large ligand, or was on Mo or a compound.", "A random 75 early fragments were searched again, about three times as hard and from another seed. In rev-vdW-DF2 that found a state over 0.1 eV lower (3% of a mean formation energy) in 6 of them, by at most 0.8 eV. The larger ones among them had had about 50 to 65 starts on PET-MAD, where later ones have 112."], "first_starts_that_became_something_else_on_PET-MAD": {"cyclo[CCCCHCHCH]*": 5, "CHCHCCHCC*": 1, "cyclo[CCCH(CHC)CH]*": 1, "CCCHCHCC* + H*": 1, "others": 1}, "formation_energy_eV": {"reaction": "6 CH4(g) → CCHCHCHCC* + 10.5 H2(g)", "rev-vdW-DF2": 4.67, "r²SCAN+rVV10": 5.4, "optB88-vdW": 4.89, "RPBE": 6.78, "range": "2.11 eV, 39% of their mean size (0.73 eV without RPBE)", "signs": "agree"}, "in_rev-vdW-DF2": {"bonded": "C to 4 Mo (×3); C to 1 Mo (×3)", "bonds_to_the_slab_Å": {"C1–Mo(s)": [2.12, 2.21, 2.23, 2.23], "C2–Mo(s)": [2.29, 2.31, 2.45, 2.58], "C3–Mo(s)": [2.37], "C5–Mo(s)": [2.36], "C7–Mo(s)": [2.33], "C9–Mo(s)": [2.08, 2.17, 2.24, 2.28]}, "own_bonds_Å": {"C1–C2": 1.45, "C2–C3": 1.45, "C3–H4": 1.1, "C3–C5": 1.42, "C5–H6": 1.09, "C5–C7": 1.42, "C7–H8": 1.1, "C7–C9": 1.43}, "bader_charge_e": -2.59, "bader_charges_e": {"C1": -0.93, "C2": -0.49, "C3": -0.14, "H4": 0.03, "C5": -0.12, "H6": 0.04, "C7": -0.13, "H8": 0.02, "C9": -0.89}, "work_function_eV": {"clean": 4.27, "with_it": 4.08}, "d_band_centre_of_the_bonded_atoms_when_clean_eV": -0.17, "largest_move_of_a_slab_atom_Å": 0.19, "wavenumbers_cm-1": "192 214 277 314 333 370 399 430 434 491 513 580 753 788 805 895 926 1023 1125 1180 1209 1324 1381 1419 2999 3020 3064", "poses_and_their_eV_above_it_on_the_structures_mesh": [["C to 4 Mo (×3); C to 1 Mo (×3)", 0.0], ["C to 4 Mo (×2); C to 3 Mo; C to 2 Mo (×2); C to 1 Mo", 0.35], ["C to 4 Mo (×2); C to 3 Mo; C to 2 Mo (×2); H to 1 Mo; C to 1 Mo", 0.48], ["C to 4 Mo (×3); C to 2 Mo (×2); C to 1 Mo", 0.51], ["C to 4 Mo (×4); C to 1 Mo (×2); H to 2 Mo", 0.57]], "structure_Å": "C1 0.00 0.00 0.47; C2 1.06 -0.92 0.82; C3 1.96 -0.59 1.91; H4 1.69 0.31 2.48; C5 3.09 -1.30 2.39; H6 3.58 -0.87 3.27; C7 3.76 -2.37 1.75; H8 4.69 -2.73 2.22; C9 3.32 -2.92 0.51; Mo(s) 1.01 -0.12 -1.49; Mo(s) -1.73 0.35 -0.71; Mo(s) -0.78 -2.04 0.06; Mo(s) 0.10 2.18 0.03; Mo(s) 1.63 -2.59 -0.67; Mo(s) 3.55 -0.68 0.16; Mo(s) 4.33 -3.06 -1.41; Mo(s) 2.64 -5.01 0.03"}, "run_times": ["a search for a fragment's poses with the learned potential PET-MAD (93 atoms): 492 s on 16 vCPUs (AMD EPYC).", "relaxations with a learned potential, and not DFT (93 atoms): 15 s on one shared H100.", "rev-vdW-DF2 relaxation of a slab, 6 runs (84 to 93 atoms): 71 to 478 s each on 16 vCPUs (AMD EPYC, Intel Xeon).", "rev-vdW-DF2 single point on a slab, with a search for lower electronic states, 3 runs (84 to 93 atoms): 73 to 595 s each on 16 vCPUs (AMD EPYC, Intel Xeon).", "r²SCAN+rVV10 single point on a slab, with a search for lower electronic states, 2 runs (84 to 93 atoms): 220 to 303 s each on 16 vCPUs (AMD EPYC).", "optB88-vdW single point on a slab, with a search for lower electronic states, 2 runs (84 to 93 atoms): 70 to 124 s each on 16 vCPUs (AMD EPYC).", "RPBE single point on a slab, with a search for lower electronic states, 2 runs (84 to 93 atoms): 80 to 123 s each on 16 vCPUs (AMD EPYC, Intel Xeon).", "rev-vdW-DF2 force constants of an adsorbate by finite differences in the DFT code, 2 runs (93 atoms): 1,408 to 1,682 s each on 16 vCPUs (AMD EPYC, Intel Xeon)."]}